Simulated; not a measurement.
{"formula": "FeNi14Al", "space_group": "Amm2", "property": "magnetic ground state among collinear orders", "method": {"name": "r²SCAN", "program": "dft", "known_error": "On metals of V to Ni other than oxides and halides in our tests, it told rightly whether a magnet has a net moment or is an antiferromagnet in 82 of 96, made strong magnets' net moments 14% too large on average, and gave moments to 13 of 22 that have no magnetic order. Its competing phases and elements may have used any of our builds. Put on one zero, their energies agreed within 0.13 meV per atom in nine of ten, but about one magnetic run in fifty ended in another state."}, "notes": ["The moments are spins alone, and a site's is that within a sphere whose radius is about 0.4 of its atom's shortest bond.", "A label such as Ni1 counts that element's sites, in the structure's order.", "Moments that are too large can reverse the polarisation's sign, as they do in iron.", "r²SCAN puts the magnetic metals Cr, Fe and Co too low in energy beside many of their compounds, so one that has been made can seem unstable, most of all where that element is among its competing phases.", "In our tests r²SCAN made most magnetic metals' net moments too large, a few by over half. A weak moment can be several times too large, and even a large one may not be real."], "caution": "Some of these results are doubtful; see the notes after them.", "structure": {"cell": {"a": 8.086, "b": 4.994, "c": 8.512}, "sites": [["Fe", "2a", 0, 0, 0], ["Ni", "2b", 0.5, 0, 0.1622], ["Ni", "2b", 0.5, 0, 0.6624], ["Ni", "4c", 0.2502, 0, 0.832], ["Ni", "4c", 0.2512, 0, 0.3311], ["Ni", "4d", 0, 0.2485, 0.7505], ["Ni", "4e", 0.5, 0.2497, 0.4115], ["Ni", "8f", 0.2505, 0.2494, 0.081], ["Al", "2a", 0, 0, 0.4999]], "relaxed_in": "r²SCAN", "starting_structure": "a calculated one from the Alexandria database"}, "values": {"magnetic_order": "ferromagnetic", "kind_of_order_is_decided_in_this_method": true, "net_moment_μB_per_formula_unit": 11.92, "magnetisation_T": 0.81, "site_moments_μB": {"Fe": 2.97, "Ni1": 0.8, "Ni2": 0.74, "Ni3": 0.79, "Ni4": 0.67, "Ni5": 0.6, "Ni6": 0.78, "Ni7": 0.7, "Al": -0.06}, "spin_polarisation_at_fermi_level_percent": -66, "list_of_orders": [{"order": "parallel spins", "energy_meV_per_magnetic_atom": 0}, {"order": "spins opposed in none of the Fe–Fe pairs at 4.93 Å and half at 8.09 Å", "energy_meV_per_magnetic_atom": 11.3}, {"order": "spins opposed in none of the Fe–Fe pairs at 4.93 Å and all at 8.09 Å", "energy_meV_per_magnetic_atom": 23}, {"order": "spins opposed in half of the Fe–Fe pairs at 4.93 Å and none at 8.09 Å", "energy_meV_per_magnetic_atom": 46}, {"order": "spins opposed in all of the Fe–Fe pairs at 4.93 Å and none at 8.09 Å", "energy_meV_per_magnetic_atom": 52}]}, "ground_state": {"method": "r²SCAN", "program": "dft", "energy_above_hull_meV_per_atom": 66}, "notes_on_the_results": {"notes": ["By their coarse meshes of k-points, the list's energies can be several meV off.", "The polarisation is averaged over about 0.1 eV, and is negative since it favours the minority spin.", "This is the lowest state found from nine collinear starts. The list's distances and energies, per Fe or Ni atom, are from rougher runs with fewer k-points, on the structure relaxed from parallel spins. With the two compared states relaxed and with the full k-points, the best other state of short period (spins opposed in none of the pairs at 4.93 Å and all at 8.09 Å) lies 22 meV per Fe or Ni atom higher. An order that turns over less often, as with two layers up and two down, or unevenly, as with one spin in four, lies closer to parallel spins, at +10.9 meV per Fe or Ni atom with the full k-points, but isn't counted as the best other state. The list leaves out further states, from +48 up."]}}